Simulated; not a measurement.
{"formula": "Mg3AuZn8", "space_group": "R3m", "property": "electric field gradients and quadrupole couplings", "method": {"name": "r²SCAN", "program": "dft", "known_error": "In our tests on 74 crystals, 83 quadrupole couplings of various elements lay typically 10% from the measured ones, and within 25% four times in five, though small ones can be far off."}, "notes": ["Spin–orbit coupling is left out, which can move the gradients at and beside Au. In our tests it moved some heavy elements' by next to nothing, and Bi's in Bi₂Se₃ by over half."], "caution": "Some of these results are doubtful; see the notes after them.", "structure": {"cell": {"a": 5.095, "c": 24.987}, "sites": [["Mg", "3a", 0, 0, 0], ["Mg", "3a", 0, 0, 0.126], ["Mg", "3a", 0, 0, 0.5052], ["Au", "3a", 0, 0, 0.6277], ["Zn", "3a", 0, 0, 0.3146], ["Zn", "3a", 0, 0, 0.8145], ["Zn", "9b", 0.1666, 0.8334, 0.3975], ["Zn", "9b", 0.1667, 0.8333, 0.8981]], "relaxed_in": "r²SCAN", "starting_structure": "a calculated one from the Alexandria database"}, "values": {"sites": null}, "ground_state": {"method": "r²SCAN", "program": "dft", "energy_above_hull_meV_per_atom": 33, "magnetic_order": "none"}, "notes_on_the_results": {"notes": ["The gradients are for atoms at rest. Vzz is the tensor's principal value of largest size, in 10²¹ V/m², and η its asymmetry. C_Q is the size of eQVzz/h, for ¹⁹⁷Au, which has spin 3/2 and Q = +547 mb (Stone, IAEA, INDC(NDS)-0833, 2021). A site's number counts its element's sites in the structure's order. None is given as a value, since a gradient at Au didn't settle.", "The gradient at Au didn't settle, since its Vzz of about −0.31 changes by 0.20 on a coarser mesh of k-points.", "Vzz at other sites: Mg1 −0.34, Mg2 under 0.005 in size, Mg3 +0.30, Zn1 −3.42, Zn2 −1.45, Zn3 −2.23 (with η = 0.86, so of unsure sign), Zn4 −3.03.", "At another element's site that isn't called unsure, a coarser mesh of k-points may change the gradient by up to a quarter, or by 0.04 × 10²¹ V/m² where it is small."]}, "run_times": {"this_property": ["r²SCAN single point with electric field gradients (12 atoms, 1,323 k-points, 800 eV cutoff): 92 s on 16 vCPUs (AMD EPYC).", "r²SCAN single point with electric field gradients (12 atoms, 500 k-points, 800 eV cutoff): 1.8 min on 4 vCPUs (AMD EPYC).", "Together these used 32 vCPU-minutes."]}}